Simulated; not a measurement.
{"formula": "MoTe2", "space_group": "P6_3/mmc", "property": "a dopant's or impurity's charge states, levels and formation energy", "of": {"defect": "Cd on Mo's site"}, "series": ["Guests on Mo's site in MoTe2 (P6_3/mmc)", "Cd on Mo's site in different crystals"], "results": {"r²SCAN+rVV10": {"method": {"name": "r²SCAN+rVV10 supercell at one k-point, searched from several starting structures in PBEsol, corrected for its size, and set against HSE06's band edges, with the energies of the states that are stable or nearly so from a larger supercell of 114 atoms at four k-points", "program": "VASP 6.6.1 for the supercells and the alignment of the band edges, and our DFT code for the host's permittivities, gap in HSE06 and competing phases, with our own scripts for the search, the relaxations and the size correction", "known_error": "As it's run here, against 16 measured levels of s and p elements on a site (12 in Si or Ge), this method was 0.09 eV off on average, or 7% of the gap (34% at worst), where guessing mid-gap is 31% off. That passed our mark. It gave no value for 2 more. The tests of the method as it's run here weren't blind: the calculation, and our rules for which values count, were refined after results on those cases had been seen, though nothing was fitted to them. Formation energies were checked only for 8 interstitial 3d metals in Si, and were 0.43 eV (16%) from measured ones on average, and mostly too low.", "formation_energies": "They are VASP's, all lowered by 0.04 eV, which is our DFT code's difference from it on single points at a charge of −1, each with its own elements. That is because VASP's PAW files here are lighter."}, "values": {"host_band_gap_in_HSE06_eV": 1.19, "stable_charges": [1, 0, -1, -2], "further_charges_may_be_stable": true, "transition_levels": [{"charges": "+1/0", "above_valence_band_eV": 0.2, "below_conduction_band_eV": 0.99}, {"charges": "0/-1", "above_valence_band_eV": 0.48, "below_conduction_band_eV": 0.7}, {"charges": "-1/-2", "above_valence_band_eV": 0.9, "below_conduction_band_eV": 0.29}], "formation_energy_with_fermi_level_at_valence_band_top_eV": {"+1": 3.26, "0": 3.46, "-1": 3.95, "-2": 4.84}, "formation_energy_with_fermi_level_in_mid_gap_eV": 3.36, "growth_for_these_energies": {"favours_the_defect": "most", "chemical_potentials_from_elements_at_0_K_eV": {"Cd": -1.03, "Mo": -0.92}, "in_equilibrium_with": ["elemental Te", "solid CdTe from the Materials Project"]}, "capture_of_a_carrier": {"check_of_the_relaxation_energy": {"method": "r²SCAN+rVV10 in VASP, on its own structures, corrected for each cell's size", "in_the_first_supercell_at_one_k_point_eV": 0.12, "in_114_atoms_with_four_k_points_eV": 0.1}, "charge_before": 0, "captures": "electron", "zero_phonon_line_eV": 0.7, "relaxation_energy_eV": 0.12, "mean_phonon_energy_meV": 19, "huang_rhys_factor": 6.3, "classical_barrier_to_nonradiative_capture_eV": 0.72, "emission_peak_if_radiative_eV": 0.58, "emission_width_at_300_K_eV": 0.19}}, "bader_charges": {"method": "Bader's partition of r²SCAN+rVV10's density in our DFT code, on VASP's structures and spins, in units of e. They are usually much smaller than formal charges.", "by_the_cell's_charge": {"+2": {"guest": 0.45, "atom_that_it_replaces": 0.68, "nearest_neighbours": [{"element": "Mo", "count": 2, "mean_charge": 0.72, "in_the_perfect_crystal": 0.68}, {"element": "Te", "count": 6, "mean_charge": -0.23, "in_the_perfect_crystal": -0.34}]}, "+1": {"guest": 0.47, "atom_that_it_replaces": 0.68, "nearest_neighbours": [{"element": "Mo", "count": 2, "mean_charge": 0.71, "in_the_perfect_crystal": 0.68}, {"element": "Te", "count": 6, "mean_charge": -0.29, "in_the_perfect_crystal": -0.34}]}, "0": {"guest": 0.52, "atom_that_it_replaces": 0.68, "nearest_neighbours": [{"element": "Mo", "count": 2, "mean_charge": 0.7, "in_the_perfect_crystal": 0.68}, {"element": "Te", "count": 6, "mean_charge": -0.35, "in_the_perfect_crystal": -0.34}]}, "−1": {"guest": 0.54, "atom_that_it_replaces": 0.68, "nearest_neighbours": [{"element": "Te", "count": 6, "mean_charge": -0.39, "in_the_perfect_crystal": -0.34}]}, "−2": {"guest": 0.58, "atom_that_it_replaces": 0.68, "nearest_neighbours": [{"element": "Te", "count": 6, "mean_charge": -0.45, "in_the_perfect_crystal": -0.34}]}, "−3": {"guest": 0.58, "atom_that_it_replaces": 0.68, "nearest_neighbours": [{"element": "Te", "count": 6, "mean_charge": -0.48, "in_the_perfect_crystal": -0.34}]}}}, "second_code": {"method": "Our DFT code repeated the stable states in r²SCAN+rVV10 as single points on VASP's structures and spins, with its own PAW files and its own energies of the elements. It then searched each for a lower electronic state, with the spin free and the atoms held. The structures, the band edges, any change in a larger supercell and any hydrogen-like estimate are taken from the first calculation, so those aren't checked.", "levels_above_valence_band": {"(+1/0)": {"VASP_eV": 0.2, "dft_eV": 0.21, "difference_as_percent_of_the_gap": 0.4}, "(0/−1)": {"VASP_eV": 0.48, "dft_eV": 0.48, "difference_as_percent_of_the_gap": -0.1}, "(−1/−2)": {"VASP_eV": 0.9, "dft_eV": 0.9, "difference_as_percent_of_the_gap": 0.4}}, "formation_energy_from_the_elements_in_mid_gap": {"VASP_eV": 3.27, "dft_eV": 3.24, "difference_as_percent": -1.1}, "search_by_charge": {"+2": "It found no state more than 0.05 eV lower.", "+1": "It found no state more than 0.05 eV lower.", "0": "It found no state more than 0.05 eV lower.", "−1": "It found no state more than 0.05 eV lower.", "−2": "It found no state more than 0.05 eV lower.", "−3": "It found no state more than 0.05 eV lower."}}}, "HSE06": {"method": {"name": "HSE06 supercell at one k-point, with the atoms relaxed from where r²SCAN+rVV10 left them after a search in PBEsol, and corrected for its size, with r²SCAN+rVV10's changes of energy in a larger supercell of 114 atoms at four k-points", "program": "Our DFT code, after the semilocal runs in VASP 6.6.1, with our own scripts for the search, the relaxations and the size correction", "known_error": "As it's run here, against 18 measured levels of s and p elements on a site (13 in Si or Ge), this method was 0.08 eV off on average, or 9% of the gap (36% at worst), and mostly too high, where guessing mid-gap is 32% off. That passed our mark. The tests of the method as it's run here weren't blind: the calculation, and our rules for which values count, were refined after results on those cases had been seen, though nothing was fitted to them."}, "values": {"host_band_gap_eV": 1.21, "stable_charges": null, "transition_levels": [{"charges": "+1/0", "above_valence_band_eV": null, "below_conduction_band_eV": null}, {"charges": "0/-1", "above_valence_band_eV": null, "below_conduction_band_eV": null}, {"charges": "-1/-2", "above_valence_band_eV": null, "below_conduction_band_eV": null}]}}, "DD-RSH-CAM": {"method": {"name": "DD-RSH-CAM supercell at one k-point, with the atoms relaxed from where r²SCAN+rVV10 left them after a search in PBEsol, and corrected for its size, with r²SCAN+rVV10's changes of energy in a larger supercell of 114 atoms at four k-points", "program": "Our DFT code, after the semilocal runs in VASP 6.6.1, with our own scripts for the search, the relaxations and the size correction", "known_error": "As it's run here, against 16 measured levels of s and p elements on a site (13 in Si or Ge), this method was 0.10 eV off on average, or 10% of the gap (42% at worst), and mostly too high, where guessing mid-gap is 31% off. That passed our mark. It gave no value for 2 more. The tests of the method as it's run here weren't blind: the calculation, and our rules for which values count, were refined after results on those cases had been seen, though nothing was fitted to them."}, "values": {"host_band_gap_eV": 1.14, "stable_charges": null, "transition_levels": [{"charges": "0/-1", "above_valence_band_eV": null, "below_conduction_band_eV": null}, {"charges": "-1/-2", "above_valence_band_eV": null, "below_conduction_band_eV": null}]}}}, "agreement": "This defect has settled charges or levels only in r²SCAN+rVV10, so no other functional confirms them.", "formation_energy_from_the_elements_in_mid_gap": {"about": "The guest comes from its element at 0 K, and any atom that it replaces returns to its own, so no compound limits their chemical potentials. The Fermi level is in the middle of HSE06's gap, and each method has its own lowest charge there. The elements have r²SCAN's structures and magnetic orders in each method, but for weak moments and moves worth under 0.05 eV, and any change that r²SCAN found in a larger supercell is added in each. Unless it's noted otherwise, the r²SCAN and rev-vdW-DF2 values are VASP's, shifted by our DFT code's difference from it on single points in r²SCAN. The HSE06 value comes from the same code and supercells as its levels, with no dispersion forces. The rev-vdW-DF2 value comes from single points in VASP on r²SCAN's structures and spins, at each charge within 0.5 eV of the lowest in r²SCAN. HSE06's and rev-vdW-DF2's formation energies haven't been checked against measurements.", "r²SCAN+rVV10": {"program": "VASP, shifted towards our DFT code", "charge": -1, "energy_eV": 3.24}, "HSE06": {"no_value": "It isn't settled in this method."}, "rev-vdW-DF2": {"program": "VASP, shifted towards our DFT code", "charge": -1, "energy_eV": 3.16}, "agreement": {"on_the_sign": "they agree", "spread_eV": 0.08, "spread_as_percent_of_the_mean_size": 3}}, "explaining_quantities": {"about": "These are for the first supercell, and the charges that came out stable, except those whose energy is only an estimate. Each functional relaxes from the last one's structure, and stops once it's predicted to gain under 8 meV more (16 in r²SCAN, after its first step), so distances may be a few hundredths of an Å off its own minimum, or still the last one's. One k-point can split bonds that should be equal, by as much as 6% for a soft centre in a narrow gap, and so a splitting of that size doesn't show a real distortion. A guest's move off its site may be false too. Orbitals are Kohn–Sham ones at the supercell's one k-point, which misses the band edges, and count from that functional's own valence-band top with no correction for the cell's charge, so they aren't transition levels. The nearest atoms needn't all be bonded.", "host_band_edges_on_r²SCAN+rVV10's_structure_with_the_mean_potentials_aligned": {"r²SCAN+rVV10": {"valence_band_top_eV": 0.0, "conduction_band_bottom_eV": 0.86}, "HSE06": {"valence_band_top_eV": -0.25, "conduction_band_bottom_eV": 0.94}}, "host_static_permittivity_in_r²SCAN_principal_values": [8.9, 20.4, 20.4], "r²SCAN+rVV10": {"moments_and_shares": "within VASP's atomic spheres", "nearest_atoms_of_the_replaced_atom_Å": {"Te": [2.71, 2.71, 2.72, 2.72, 2.72, 2.72]}, "by_charge": {"+2": {"is_settled": false, "nearest_atoms_Å": {"Te": [2.83, 2.83, 2.84, 2.84, 2.96, 2.96], "Mo": [3.33, 3.35]}, "guest_off_its_site_Å": 0.41, "largest_move_of_a_host_atom_Å": 0.29, "the_cell's_moment_μB": 2, "moment_on_the_guest_μB": 0.03, "highest_filled_orbital": {"eV": -0.12, "percent_on_the_guest": 1}, "lowest_empty_orbital": {"eV": 0.03, "percent_on_the_guest": 4}}, "+1": {"nearest_atoms_Å": {"Te": [2.83, 2.83, 2.84, 2.84, 3.02, 3.02], "Mo": [3.25, 3.25]}, "guest_off_its_site_Å": 0.46, "largest_move_of_a_host_atom_Å": 0.29, "the_cell's_moment_μB": 3, "moment_on_the_guest_μB": 0.03, "highest_filled_orbital": {"eV": -0.06, "percent_on_the_guest": 2}, "lowest_empty_orbital": {"eV": 0.11, "percent_on_the_guest": 5}}, "0": {"nearest_atoms_Å": {"Te": [2.85, 2.85, 2.86, 2.86, 2.94, 2.95], "Mo": [3.37, 3.4]}, "guest_off_its_site_Å": 0.32, "largest_move_of_a_host_atom_Å": 0.27, "the_cell's_moment_μB": 2, "moment_on_the_guest_μB": 0.01, "highest_filled_orbital": {"eV": 0.16, "percent_on_the_guest": 5}, "lowest_empty_orbital": {"eV": 0.45, "percent_on_the_guest": 3}}, "-1": {"nearest_atoms_Å": {"Te": [2.84, 2.84, 2.86, 2.86, 2.92, 2.93], "Mo": [3.49, 3.53]}, "guest_off_its_site_Å": 0.21, "largest_move_of_a_host_atom_Å": 0.23, "the_cell's_moment_μB": 3, "moment_on_the_guest_μB": 0.01, "highest_filled_orbital": {"eV": 0.31, "percent_on_the_guest": 1}, "lowest_empty_orbital": {"eV": 0.59, "percent_on_the_guest": 3}}, "-2": {"nearest_atoms_Å": {"Te": [2.84, 2.84, 2.86, 2.86, 2.95, 2.97], "Mo": [3.49, 3.49]}, "guest_off_its_site_Å": 0.22, "largest_move_of_a_host_atom_Å": 0.23, "the_cell's_moment_μB": 2, "moment_on_the_guest_μB": 0.01, "highest_filled_orbital": {"eV": 0.58, "percent_on_the_guest": 3}, "lowest_empty_orbital": {"eV": 0.79, "percent_on_the_guest": 1}}, "-3": {"is_settled": false, "nearest_atoms_Å": {"Te": [2.85, 2.85, 2.86, 2.86, 2.91, 2.92], "Mo": [3.52]}, "guest_off_its_site_Å": 0.17, "largest_move_of_a_host_atom_Å": 0.22, "the_cell's_moment_μB": 1, "moment_on_the_guest_μB": 0.0, "highest_filled_orbital": {"eV": 0.7, "percent_on_the_guest": 1}, "lowest_empty_orbital": {"eV": 1.09, "percent_on_the_guest": 0}}}}, "HSE06": {"moments_and_shares": "Hirshfeld's and Voronoi's, in our DFT code", "nearest_atoms_of_the_replaced_atom_Å": {"Te": [2.7, 2.7, 2.71, 2.71, 2.71, 2.71]}, "by_charge": {"+2": {"is_settled": false, "nearest_atoms_Å": {"Te": [2.82, 2.82, 2.83, 2.83, 2.96, 2.96], "Mo": [3.33, 3.35]}, "guest_off_its_site_Å": 0.41, "largest_move_of_a_host_atom_Å": 0.31, "the_cell's_moment_μB": 2, "moment_on_the_guest_μB": 0.07, "highest_filled_orbital": {"eV": -0.16, "percent_on_the_guest": 1}, "lowest_empty_orbital": {"eV": 0.21, "percent_on_the_guest": 5}}, "+1": {"is_settled": false, "nearest_atoms_Å": {"Te": [2.82, 2.83, 2.83, 2.83, 3.01, 3.02], "Mo": [3.28, 3.28]}, "guest_off_its_site_Å": 0.44, "largest_move_of_a_host_atom_Å": 0.3, "the_cell's_moment_μB": 3, "moment_on_the_guest_μB": 0.09, "highest_filled_orbital": {"eV": -0.11, "percent_on_the_guest": 3}, "lowest_empty_orbital": {"eV": 0.35, "percent_on_the_guest": 5}}, "0": {"is_settled": false, "nearest_atoms_Å": {"Te": [2.85, 2.85, 2.85, 2.85, 2.95, 2.96], "Mo": [3.37, 3.4]}, "guest_off_its_site_Å": 0.32, "largest_move_of_a_host_atom_Å": 0.29, "the_cell's_moment_μB": 2, "moment_on_the_guest_μB": 0.05, "highest_filled_orbital": {"eV": 0.14, "percent_on_the_guest": 5}, "lowest_empty_orbital": {"eV": 0.77, "percent_on_the_guest": 4}}, "-1": {"is_settled": false, "nearest_atoms_Å": {"Te": [2.84, 2.84, 2.85, 2.85, 2.92, 2.93], "Mo": [3.49, 3.53]}, "guest_off_its_site_Å": 0.21, "largest_move_of_a_host_atom_Å": 0.25, "the_cell's_moment_μB": 3, "moment_on_the_guest_μB": 0.06, "highest_filled_orbital": {"eV": 0.34, "percent_on_the_guest": 5}, "lowest_empty_orbital": {"eV": 0.92, "percent_on_the_guest": 4}}, "-2": {"is_settled": false, "nearest_atoms_Å": {"Te": [2.85, 2.85, 2.86, 2.86, 2.95, 2.96], "Mo": [3.51, 3.52]}, "guest_off_its_site_Å": 0.2, "largest_move_of_a_host_atom_Å": 0.24, "the_cell's_moment_μB": 2, "moment_on_the_guest_μB": 0.02, "highest_filled_orbital": {"eV": 0.65, "percent_on_the_guest": 4}, "lowest_empty_orbital": {"eV": 1.2, "percent_on_the_guest": 2}}, "-3": {"is_settled": false, "nearest_atoms_Å": {"Te": [2.85, 2.85, 2.86, 2.86, 2.92, 2.93], "Mo": [3.53]}, "guest_off_its_site_Å": 0.17, "largest_move_of_a_host_atom_Å": 0.24, "the_cell's_moment_μB": 1, "moment_on_the_guest_μB": 0.01, "highest_filled_orbital": {"eV": 0.78, "percent_on_the_guest": 4}, "lowest_empty_orbital": {"eV": 1.43, "percent_on_the_guest": 0}}}}, "DD-RSH-CAM": {"moments_and_shares": "Hirshfeld's and Voronoi's, in our DFT code", "nearest_atoms_of_the_replaced_atom_Å": {"Te": [2.7, 2.7, 2.71, 2.71, 2.71, 2.71]}, "by_charge": {"+2": {"is_settled": false, "nearest_atoms_Å": {"Te": [2.84, 2.84, 2.84, 2.85, 2.97, 2.97], "Mo": [3.32, 3.34]}, "guest_off_its_site_Å": 0.42, "largest_move_of_a_host_atom_Å": 0.32, "the_cell's_moment_μB": 2, "moment_on_the_guest_μB": 0.06, "highest_filled_orbital": {"eV": -0.13, "percent_on_the_guest": 2}, "lowest_empty_orbital": {"eV": 0.25, "percent_on_the_guest": 4}}, "0": {"is_settled": false, "nearest_atoms_Å": {"Te": [2.86, 2.86, 2.86, 2.87, 2.96, 2.97], "Mo": [3.37, 3.4]}, "guest_off_its_site_Å": 0.32, "largest_move_of_a_host_atom_Å": 0.3, "the_cell's_moment_μB": 2, "moment_on_the_guest_μB": 0.04, "highest_filled_orbital": {"eV": 0.15, "percent_on_the_guest": 5}, "lowest_empty_orbital": {"eV": 0.72, "percent_on_the_guest": 3}}, "-1": {"is_settled": false, "nearest_atoms_Å": {"Te": [2.86, 2.86, 2.87, 2.87, 2.93, 2.94], "Mo": [3.49, 3.53]}, "guest_off_its_site_Å": 0.21, "largest_move_of_a_host_atom_Å": 0.26, "the_cell's_moment_μB": 3, "moment_on_the_guest_μB": 0.05, "highest_filled_orbital": {"eV": 0.32, "percent_on_the_guest": 5}, "lowest_empty_orbital": {"eV": 0.86, "percent_on_the_guest": 4}}, "-2": {"is_settled": false, "nearest_atoms_Å": {"Te": [2.86, 2.86, 2.87, 2.87, 2.96, 2.96], "Mo": [3.51, 3.52]}, "guest_off_its_site_Å": 0.2, "largest_move_of_a_host_atom_Å": 0.25, "the_cell's_moment_μB": 2, "moment_on_the_guest_μB": 0.02, "highest_filled_orbital": {"eV": 0.61, "percent_on_the_guest": 4}, "lowest_empty_orbital": {"eV": 1.13, "percent_on_the_guest": 2}}, "-3": {"is_settled": false, "nearest_atoms_Å": {"Te": [2.86, 2.86, 2.87, 2.87, 2.93, 2.93], "Mo": [3.52]}, "guest_off_its_site_Å": 0.17, "largest_move_of_a_host_atom_Å": 0.25, "the_cell's_moment_μB": 1, "moment_on_the_guest_μB": 0.01, "highest_filled_orbital": {"eV": 0.71, "percent_on_the_guest": 3}, "lowest_empty_orbital": {"eV": 1.39, "percent_on_the_guest": 0}}}}}, "structure": {"host": {"relaxed_in": "r²SCAN+rVV10", "relaxed_by": "our DFT code", "cell": {"a": 3.542, "c": 14.181}, "sites": [["Mo", "2c", "1/3", "2/3", 0.25], ["Te", "4f", "1/3", "2/3", 0.6235]], "starting_structure": "a measured one from the Crystallography Open Database"}, "defect_in_r²SCAN+rVV10": {"supercell_vectors_Å": [[10.627, 0.0, 0.0], [5.313, 9.203, 0.0], [0.0, 0.0, 14.181]], "the_16_nearest_atoms_from_the_guest_by_charge_Å": {"+2, not settled": [["Te", 1.6, -1.44, 1.83], ["Te", -0.44, 2.1, -1.85], ["Te", -0.44, 2.1, 1.85], ["Te", 1.61, -1.44, -1.85], ["Te", -2.15, -1.24, 1.62], ["Te", -2.14, -1.25, -1.62], ["Mo", 1.38, 3.03, 0.0], ["Mo", 3.33, -0.33, 0.0], ["Mo", -2.25, 3.1, 0.0], ["Mo", 1.57, -3.51, 0.0], ["Te", 3.16, 1.82, 1.73], ["Te", 3.16, 1.82, -1.73], ["Mo", -4.08, -0.2, 0.0], ["Mo", -2.19, -3.44, -0.01], ["Te", -3.88, 1.84, 1.8], ["Te", -3.89, 1.84, -1.8]], "+1": [["Te", 1.54, -1.48, 1.86], ["Te", -0.51, 2.08, -1.86], ["Te", 1.54, -1.48, -1.86], ["Te", -0.51, 2.08, 1.87], ["Te", -2.16, -1.25, -1.7], ["Te", -2.16, -1.25, 1.7], ["Mo", 1.31, 2.98, 0.0], ["Mo", 3.23, -0.35, 0.0], ["Mo", -2.32, 3.06, 0.0], ["Mo", 1.49, -3.54, 0.0], ["Te", 3.1, 1.79, 1.73], ["Te", 3.1, 1.79, -1.73], ["Mo", -4.07, -0.23, 0.0], ["Mo", -2.22, -3.42, 0.0], ["Te", -3.95, 1.81, 1.8], ["Te", -3.95, 1.81, -1.8]], "0": [["Te", -0.35, 2.11, 1.88], ["Te", -0.34, 2.11, -1.89], ["Te", 1.67, -1.38, 1.87], ["Te", 1.66, -1.38, -1.87], ["Te", -2.05, -1.22, 1.72], ["Te", -2.06, -1.21, -1.74], ["Mo", 1.45, 3.04, -0.01], ["Mo", 3.38, -0.29, 0.0], ["Mo", -2.14, 3.1, 0.0], ["Mo", 1.63, -3.44, -0.01], ["Mo", -3.93, -0.19, -0.01], ["Mo", -2.09, -3.35, 0.0], ["Te", 3.23, 1.85, 1.72], ["Te", 3.24, 1.85, -1.73], ["Te", -3.8, 1.87, 1.79], ["Te", -3.79, 1.87, -1.8]], "-1": [["Te", -0.2, 2.12, 1.88], ["Te", -0.2, 2.12, -1.88], ["Te", 1.75, -1.28, 1.86], ["Te", 1.74, -1.28, -1.86], ["Te", -2.02, -1.21, 1.74], ["Te", -2.01, -1.21, -1.75], ["Mo", 1.57, 3.11, 0.0], ["Mo", 3.52, -0.26, 0.0], ["Mo", -1.97, 3.09, 0.0], ["Mo", 1.7, -3.31, 0.0], ["Mo", -3.86, -0.16, 0.0], ["Mo", -2.01, -3.33, 0.0], ["Te", 3.33, 1.88, 1.72], ["Te", 3.33, 1.88, -1.72], ["Te", -3.69, 1.91, 1.77], ["Te", -3.69, 1.91, -1.78]], "-2": [["Te", 1.73, -1.26, 1.87], ["Te", -0.23, 2.12, -1.88], ["Te", 1.73, -1.26, -1.89], ["Te", -0.22, 2.14, 1.89], ["Te", -2.04, -1.17, 1.79], ["Te", -2.04, -1.19, -1.8], ["Mo", 1.54, 3.13, 0.0], ["Mo", 3.49, -0.24, 0.0], ["Mo", -1.99, 3.1, 0.0], ["Mo", 1.7, -3.28, 0.0], ["Mo", -2.05, -3.28, -0.01], ["Mo", -3.86, -0.14, 0.0], ["Te", 3.31, 1.9, -1.71], ["Te", 3.31, 1.91, 1.72], ["Te", -3.71, 1.93, 1.78], ["Te", -0.19, -4.19, 1.77]], "-3, not settled": [["Te", -0.15, 2.13, 1.89], ["Te", -0.15, 2.13, -1.89], ["Te", 1.78, -1.24, 1.86], ["Te", 1.77, -1.24, -1.87], ["Te", -1.97, -1.18, 1.79], ["Te", -1.97, -1.18, -1.8], ["Mo", 1.59, 3.14, 0.0], ["Mo", 3.56, -0.25, 0.0], ["Mo", -1.91, 3.13, 0.0], ["Mo", 1.74, -3.28, 0.0], ["Mo", -3.83, -0.18, -0.01], ["Mo", -1.99, -3.28, 0.0], ["Te", 3.36, 1.91, 1.71], ["Te", 3.36, 1.9, -1.72], ["Te", -3.64, 1.92, 1.75], ["Te", -3.64, 1.93, -1.76]]}}}, "notes": {"on all the methods": ["Charges from +4 to −4 were calculated, in a supercell of 54 atoms whose images lie 10.6 Å apart. There, at one mean-value k-point, away from Γ, VASP relaxed 86 defect structures with PBEsol, and then, with r²SCAN+rVV10, the best at each charge that the defect held. A relaxation stops, often at its first step in the second functional, once it is predicted to gain under 4 meV more in the first or 8 meV in the second (16 after its first step), and that gain is counted. One that runs out of steps may have up to 50 meV left. The size correction (after Kumagai and Oba) uses a static permittivity of 9 to 20 by axis. That correction takes the crystal as uniform, and served for the search's comparisons of sites, structures and spins in PBEsol and r²SCAN+rVV10, and for relaxation energies. For the formation energies and levels it was then replaced, in each functional and supercell, by a like correction for a Gaussian charge in a stack of dielectric slabs, one for each layer, with 0.5 Å of vacuum between them and the same overall permittivities. That includes a dipole across the nearest gap between layers, whose size was matched to the far atoms' potentials. None of the tests against measurements used the slabs. Of the structures in PBEsol, 36 began from random distortions, at charges of +2, +1, 0, −1, −2, −3 and −4. Where PBEsol left other forms near the best there, the lowest few were relaxed in r²SCAN+rVV10 too. That stage found no clearly lower state that is counted. Since the first supercell's size can decide between close structures, four more of them, at charges of +1 and 0, were relaxed in r²SCAN+rVV10 in a larger one too. No clearly lower state came of that.", "Only the nearest neighbours are listed, so longer bonds may be left out.", "Every value leaves out spin–orbit coupling, which in r²SCAN+rVV10 hardly changes the host's gap.", "The host was relaxed with its symmetry kept. On a coarser k-mesh that both codes took, VASP's gap with the supercell's PAW files differs from our DFT code's in HSE06 by −0.004 eV (−0.3%), and in DD-RSH-CAM by +0.008 eV (+0.7%).", "DD-RSH-CAM's share of exact exchange comes from the electronic permittivity in r²SCAN, and wasn't made self-consistent. Fitted to the screening in the random-phase approximation on r²SCAN's bands, its inverse range is 1.32 Å⁻¹.", "The search can still miss a lower structure. In 91 settled defects of a random sample, twelve further random starting structures at each charge that they held lowered the least energy at some Fermi level by over 0.1 eV in 11, in r²SCAN's first supercell. The median of those falls was 0.4 eV (17% of the gap), and the largest 1.9 eV. Counting unstable charges too, 27 of 424 states fell by over 0.1 eV. This record's values include no such further random structures.", "To scale any error here, 0.1 eV is 8.4% of this crystal's gap in HSE06. The tests and other runs of ours that the methods' notes cite mostly used earlier builds of the programs."], "on r²SCAN+rVV10": ["Aligned by the mean electrostatic potential, HSE06's valence-band top lies 0.25 eV below r²SCAN+rVV10's, and its conduction-band bottom 0.08 eV above r²SCAN+rVV10's, whose gap is 0.86 eV with the supercell's settings. Unless it is said below, a deep level stays put while those edges move, so its depth changes by that edge's shift.", "With r²SCAN+rVV10, VASP also relaxed the states that are stable or nearly so in a larger supercell, of 114 atoms whose images lie 15.4 Å apart, and corrected them likewise. That changed their energies by +0.21 eV at +1, +0.01 eV at 0, −0.15 eV at −1, −0.23 eV at −2 and −0.31 eV at −3. In that cell they and the perfect crystal were last relaxed with four k-points in place of one, which by itself changed their energies by up to 0.03 eV. One more state was run in that cell, but at a charge of +2, a carrier that was held in the first cell didn't stay localised there by our test, which can be too strict, so its energy is less sure. The results include those changes, while the structures and the relaxation that follows a capture are the first cell's. Any other charge takes the change of the nearest one that was repeated. Counting from the valence-band top, the first cell alone gave (+2/+1) at 0.14 eV; (+1/0) at 0.40 eV; (0/−1) at 0.65 eV; (−1/−2) at 0.98 eV. Not all of that is settled. A still larger cell might move (+1/0) and (0/−1) by up to as much again, either way.", "At a charge of −2, with two unpaired electrons and 72% of the atoms' spin on four Mo, it has 6 Te at 2.84 to 2.97 Å, where Mo had 6 Te at 2.72 Å. At a charge of −1, with three unpaired electrons and 62% of the atoms' spin on four Mo, it has 6 Te at 2.84 to 2.93 Å, where Mo had 6 Te at 2.72 Å. At a charge of −3, with one unpaired electron and 74% of the atoms' spin on four Mo, it has 6 Te at 2.85 to 2.92 Å, where Mo had 6 Te at 2.72 Å. At a charge of 0, with two unpaired electrons and 60% of the atoms' spin on four Mo, it has 6 Te at 2.85 to 2.95 Å and 2 Mo at 3.37 to 3.40 Å, where Mo had 6 Te at 2.72 Å and 2 Mo at 3.54 Å, and lies 0.3 Å off the site. At a charge of +1, with three unpaired electrons and 59% of the atoms' spin on four Mo and two Te, it has 6 Te at 2.83 to 3.02 Å and 2 Mo at 3.25 Å, where Mo had 6 Te at 2.72 Å, and lies 0.5 Å off the site.", "At a charge of 0 the defect can capture an electron from the conduction-band bottom, which frees 0.70 eV. The atoms then move, by 2.9 amu^½ Å in mass-weighted distance, and give 0.12 eV to phonons, so the emission peaks at 0.58 eV. By the forces that set off that motion, the phonons' mean energy is 19 meV, and so the Huang–Rhys factor is 6.3. That makes the band 0.11 eV wide at half its height in the cold, and 0.19 eV at 300 K. The two states' parabolas cross 0.72 eV up, which is the classical barrier to capture without light. Any error in HSE06's gap passes into these energies. Stiff modes rule the phonons' mean energy, so the Huang–Rhys factor is a lower bound. In our tests of an earlier version of this method in GaN, emission peaks were 0.15 to 0.9 eV too low, or 4 to 26% of its gap.", "Each layer's mean position in its plane was held, since in a supercell one defect can make whole layers slide, as it couldn't in a large crystal. The spin isn't settled, since in the first supercell, with one unpaired electron the charge of +1 lies only about 0.07 eV higher than with three; and with four unpaired electrons the charge of 0 lies only about 0.07 eV higher than with two; and with one unpaired electron the charge of −1 lies only about 0.12 eV higher than with three; and with no unpaired electrons the charge of −2 lies only about 0.14 eV higher than with two. That near the conduction-band bottom, and at so high a charge, (−1/−2) may not lie in the gap at all, given the error of the correction for the cell's size.", "At a charge of +2 the last hole lies on the host, is repelled by the defect, and is bound by less than the valence-band top moves from r²SCAN to HSE06, so that charge isn't counted. At a charge of −3 the last electron lies on the host, is repelled by the defect, and is bound by less than the conduction-band bottom moves from r²SCAN to HSE06, so that charge isn't counted. Whether a charge more positive than +1 is stable isn't known, since that turns on an energy that this method can't give. Whether a charge more negative than −2 is stable isn't known, since that turns on an energy that this method can't give.", "These numbers aren't settled, and are only for information. With the Fermi level at the valence-band top, the formation energy came out at 3.12 eV at a charge of +2, 5.96 eV at −3 and 7.55 eV at −4. Counted from the valence-band top, the runs put the level (+2/+1) at 0.14 eV and the level (−2/−3) at 1.12 eV.", "The level (+1/0) lies inside r²SCAN's own valence band, and would leave the gap if it moved with that edge to HSE06's.", "The chemical potentials rest on energies at 0 K in r²SCAN+rVV10, by our DFT code, of the elements, the host and any competing phases, each relaxed within its symmetry and searched for lower magnetic states in small cells. Those phases were picked from lists of known and predicted crystals by earlier calculations and learned potentials' estimates, so one may have been missed. Unmeasured cells that seem to be only the host with a little of the guest weren't counted."], "on HSE06": ["Our DFT code then relaxed the perfect cell and twelve of the defect's structures in HSE06, on the same lattice but without dispersion forces. The perfect cell's atoms moved by up to 0.02 Å, which gained 0.13 eV, and the defect's structures were given the same moves beforehand. The valence-band top and the gap of 1.21 eV are HSE06's by our DFT code for the crystal's own cell, whose atoms were relaxed likewise, but on a k-mesh and with its symmetry kept. That widened the gap by 0.02 eV.", "A charge of +2 or −3 isn't counted, since in r²SCAN the last carrier at +2 and −3 lies on the host, and is repelled by the defect.", "At each structure's end our DFT code searched for a lower electronic state, with the net spin free. The atoms were held in that search, so it can miss a state that is lower only once they have moved. At a charge of −4 that search didn't finish.", "With r²SCAN+rVV10, VASP also relaxed the states that are stable or nearly so in a larger supercell, of 114 atoms whose images lie 15.4 Å apart, and corrected them likewise. That changed their energies by +0.21 eV at +1, +0.01 eV at 0, −0.15 eV at −1, −0.23 eV at −2 and −0.31 eV at −3. In that cell they and the perfect crystal were last relaxed with four k-points in place of one, which by itself changed their energies by up to 0.03 eV. One more state was run in that cell, but at a charge of +2, a carrier that was held in the first cell didn't stay localised there by our test, which can be too strict, so its energy is less sure. HSE06 wasn't run in that cell, and its energies at those charges are given the same changes. A still larger cell might move a level by up to as much again, either way. Any other charge takes the change of the nearest one that was repeated.", "As the Fermi level rises through the gap, the defect's charge seems to go from +2 to +1, then 0, then −1, then −2, then −3. (+2/+1) isn't settled, and came out 0.06 eV above the valence-band top and 1.15 eV below the conduction-band bottom. (+1/0) isn't settled, and came out 0.07 eV above the valence-band top and 1.14 eV below the conduction-band bottom. (0/−1) isn't settled, and came out 0.36 eV above the valence-band top and 0.85 eV below the conduction-band bottom. (−1/−2) isn't settled, and came out 0.80 eV above the valence-band top and 0.41 eV below the conduction-band bottom. (−2/−3) isn't settled, and came out 0.95 eV above the valence-band top and 0.25 eV below the conduction-band bottom.", "Counting from the valence-band top, the study from r²SCAN+rVV10's energies, in HSE06's gap of 1.19 eV on r²SCAN's structure, has (+2/+1) at 0.14 eV; (+1/0) at 0.20 eV; (0/−1) at 0.49 eV; (−1/−2) at 0.90 eV; (−2/−3) at 1.12 eV. Not all of that study's levels are settled.", "At a charge of −2, with two unpaired electrons and 78% of the atoms' spin on five Mo, it has 6 Te at 2.85 to 2.96 Å, where Mo had 6 Te at 2.71 Å. At a charge of −1, with three unpaired electrons and 63% of the atoms' spin on five Mo, it has 6 Te at 2.84 to 2.93 Å, where Mo had 6 Te at 2.71 Å. At a charge of −3, with one unpaired electron and 84% of the atoms' spin on five Mo, it has 6 Te at 2.85 to 2.93 Å, where Mo had 6 Te at 2.71 Å. At a charge of 0, with two unpaired electrons and 69% of the atoms' spin on six Mo, it has 6 Te at 2.85 to 2.96 Å and 2 Mo at 3.37 to 3.40 Å, where Mo had 6 Te at 2.71 Å and 2 Mo at 3.54 Å, and lies 0.3 Å off the site. At a charge of +1, with three unpaired electrons, it has 6 Te at 2.82 to 3.02 Å and 2 Mo at 3.28 Å, where Mo had 6 Te at 2.71 Å, and lies 0.4 Å off the site.", "The defect's own relaxation in HSE06 gained 0.02 eV at +2, 0.02 eV at +1, 0.03 eV at 0, 0.02 eV at −1, 0.02 eV at −2, 0.02 eV at −3 and 0.01 eV at −4.", "The following capture's numbers are only for information, and aren't settled, since its level isn't. At a charge of −2 the defect can capture a hole from the valence-band top, which frees 0.80 eV. The atoms then move, by 1.5 amu^½ Å in mass-weighted distance, and give 0.05 eV to phonons, so the emission peaks at 0.76 eV. They relax too little within the cell for the phonons' energy to be told from noise, but by a classical estimate the band is 0.11 eV wide at half its height at 300 K. As it came, that energy is 18 meV, for a Huang–Rhys factor of 2.5, which is only for information. The two states' parabolas cross 3.1 eV up, which is the classical barrier to capture without light. Any error in HSE06's gap passes into these energies.", "Each layer's mean position in its plane was held, since in a supercell one defect can make whole layers slide, as it couldn't in a large crystal. That near the valence-band top, and at so high a charge, (+2/+1) may not lie in the gap at all, given the error of the correction for the cell's size. That near the conduction-band bottom, and at so high a charge, (−2/−3) may not lie in the gap at all, given the error of the correction for the cell's size."], "on DD-RSH-CAM": ["Our DFT code then relaxed the perfect cell and twelve of the defect's structures in DD-RSH-CAM, on the same lattice but without dispersion forces. The perfect cell's atoms moved by up to 0.02 Å, which gained 0.09 eV, and the defect's structures were given the same moves beforehand. The valence-band top and the gap of 1.14 eV are DD-RSH-CAM's by our DFT code for the crystal's own cell, whose atoms were relaxed likewise, but on a k-mesh and with its symmetry kept. That widened the gap by 0.01 eV. DD-RSH-CAM's share of exact exchange falls from 100% at short range to 6% at long range, which is the inverse of the crystal's electronic permittivity, and is half way between at 0.4 Å. Where a band edge is made of d levels whose shell isn't full, DD-RSH-CAM's gap can be far too wide: by 1 to 3 eV in the monoxides from MnO to NiO (Liu et al., 2020, J. Phys.: Condens. Matter 32, 015502). In our tests it is 0.7 eV too wide in TiO₂, whose shell is empty, and in LiCoO₂, whose cobalt has no moment, it is 6.5 eV where HSE06 gives 4.2.", "A charge of +2 or −3 isn't counted, since in r²SCAN the last carrier at +2 and −3 lies on the host, and is repelled by the defect.", "At each structure's end our DFT code searched for a lower electronic state, with the net spin free. The atoms were held in that search, so it can miss a state that is lower only once they have moved. At a charge of −4 it found a state 0.34 eV lower, with a net moment of 2.0 μB, which isn't counted, since the host's atoms take moments in it.", "With r²SCAN+rVV10, VASP also relaxed the states that are stable or nearly so in a larger supercell, of 114 atoms whose images lie 15.4 Å apart, and corrected them likewise. That changed their energies by +0.21 eV at +1, +0.01 eV at 0, −0.15 eV at −1, −0.23 eV at −2 and −0.31 eV at −3. In that cell they and the perfect crystal were last relaxed with four k-points in place of one, which by itself changed their energies by up to 0.03 eV. One more state was run in that cell, but at a charge of +2, a carrier that was held in the first cell didn't stay localised there by our test, which can be too strict, so its energy is less sure. DD-RSH-CAM wasn't run in that cell, and its energies at those charges are given the same changes. A still larger cell might move a level by up to as much again, either way. Any other charge takes the change of the nearest one that was repeated.", "As the Fermi level rises through the gap, the defect's charge seems to go from +2 to 0, then −1, then −2, then −3. (+2/0) isn't settled, and came out 0.07 eV above the valence-band top and 1.07 eV below the conduction-band bottom. It takes more than one electron at once, but there the charge +1 lies 0.01 eV higher, so near that a negative U isn't shown. (0/−1) isn't settled, and came out 0.34 eV above the valence-band top and 0.80 eV below the conduction-band bottom. (−1/−2) isn't settled, and came out 0.77 eV above the valence-band top and 0.37 eV below the conduction-band bottom. (−2/−3) isn't settled, and came out 0.91 eV above the valence-band top and 0.23 eV below the conduction-band bottom.", "Counting from the valence-band top, the study from r²SCAN+rVV10's energies, in HSE06's gap of 1.2 eV, has (+2/+1) at 0.14 eV; (+1/0) at 0.20 eV; (0/−1) at 0.49 eV; (−1/−2) at 0.90 eV; (−2/−3) at 1.12 eV. That puts (+2/+1) 1.05 eV, (+1/0) 0.99 eV, (0/−1) 0.70 eV, (−1/−2) 0.29 eV and (−2/−3) 0.07 eV below HSE06's conduction-band bottom. Not all of that study's levels are settled.", "At a charge of −2, with two unpaired electrons and 77% of the atoms' spin on five Mo, it has 6 Te at 2.86 to 2.96 Å, where Mo had 6 Te at 2.71 Å. At a charge of −1, with three unpaired electrons and 71% of the atoms' spin on six Mo, it has 6 Te at 2.86 to 2.94 Å, where Mo had 6 Te at 2.71 Å. At a charge of −3, with one unpaired electron and 81% of the atoms' spin on five Mo, it has 6 Te at 2.86 to 2.93 Å, where Mo had 6 Te at 2.71 Å. At a charge of 0, with two unpaired electrons and 71% of the atoms' spin on six Mo, it has 6 Te at 2.86 to 2.97 Å and 2 Mo at 3.37 to 3.40 Å, where Mo had 6 Te at 2.71 Å and 2 Mo at 3.54 Å, and lies 0.3 Å off the site. At a charge of +2, with two unpaired electrons and 56% of the atoms' spin on five Mo, it has 6 Te at 2.84 to 2.97 Å and 2 Mo at 3.33 Å, where Mo had 6 Te at 2.71 Å and 1 Mo at 3.54 Å, and lies 0.4 Å off the site.", "The defect's own relaxation in DD-RSH-CAM gained 0.02 eV at +2, 0.02 eV at +1, 0.04 eV at 0, 0.02 eV at −1, 0.03 eV at −2, 0.02 eV at −3 and 0.01 eV at −4.", "The following capture's numbers are only for information, and aren't settled, since its level isn't. At a charge of −2 the defect can capture a hole from the valence-band top, which frees 0.77 eV. The atoms then move, by 1.5 amu^½ Å in mass-weighted distance, and give 0.04 eV to phonons, so the emission peaks at 0.73 eV. They relax too little within the cell for the phonons' energy to be told from noise, but by a classical estimate the band is 0.11 eV wide at half its height at 300 K. As it came, that energy is 18 meV, for a Huang–Rhys factor of 2.4, which is only for information. The two states' parabolas cross 3.1 eV up, which is the classical barrier to capture without light. Any error in DD-RSH-CAM's gap passes into these energies.", "Each layer's mean position in its plane was held, since in a supercell one defect can make whole layers slide, as it couldn't in a large crystal. That near the valence-band top, and at so high a charge, (+2/0) may not lie in the gap at all, given the error of the correction for the cell's size. That near the conduction-band bottom, and at so high a charge, (−2/−3) may not lie in the gap at all, given the error of the correction for the cell's size."]}, "run_times": ["HSE06 single point, with a search for lower states, in our DFT code (54 atoms): 388 s on 8 vCPUs (AMD EPYC).", "HSE06 relaxation, with a search for lower states, in our DFT code, 13 runs (54 atoms): 198 to 12,109 s each on 8 vCPUs (AMD EPYC, Intel Xeon).", "HSE06 band edges of the host in our DFT code (6 atoms): 5 s on 16 vCPUs (AMD EPYC).", "HSE06 relaxation of the host's own cell in our DFT code (6 atoms): 12 s on 8 vCPUs (AMD EPYC).", "HSE06 band edges of the host in our DFT code (6 atoms): 23 s on 8 vCPUs (Intel Xeon).", "DD-RSH-CAM single point, with a search for lower states, in our DFT code (54 atoms): 519 s on 8 vCPUs (AMD EPYC).", "DD-RSH-CAM relaxation, with a search for lower states, in our DFT code, 13 runs (54 atoms): 305 to 11,695 s each on 8 vCPUs (AMD EPYC, Intel Xeon).", "DD-RSH-CAM band edges of the host in our DFT code (6 atoms): 8 s on 16 vCPUs (AMD EPYC).", "DD-RSH-CAM relaxation of the host's own cell in our DFT code (6 atoms): 12 s on 8 vCPUs (AMD EPYC).", "DD-RSH-CAM band edges of the host in our DFT code (6 atoms): 22 s on 8 vCPUs (Intel Xeon).", "HSE06 single point, with a search for lower states, in our DFT code (54 atoms): 21 s on one H100.", "DD-RSH-CAM single point, with a search for lower states, in our DFT code (54 atoms): 36 s on one H100.", "HSE06 single point of a reference in our DFT code, 2 runs (1 to 2 atoms): 11 to 17 s each on 8 vCPUs (AMD EPYC).", "r²SCAN+rVV10 single point, with a search for lower states, in our DFT code, 7 runs (54 atoms): 200 to 963 s each on 8 vCPUs (AMD EPYC, Intel Xeon).", "r²SCAN+rVV10 single point of a reference in our DFT code, 2 runs (1 to 2 atoms): 4 s each on 8 vCPUs (AMD EPYC)."]}